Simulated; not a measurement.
{"formula": "FeCoGa2", "space_group": "P4/mmm", "property": "plasma frequency and Fermi velocity", "method": {"name": "r²SCAN", "program": "The DFT code and BoltzTraP2 26.3.1", "known_error": "In our tests on 28 metals, its plasma frequencies missed the measured ones by 13% in the median and were mostly too high, most of all in the magnets Fe and FeSn, at 1.7 and 2.6 times the measured."}, "notes": ["BoltzTraP2 interpolated the bands from 210 irreducible k-points. The sums over the Fermi surface are at 300 K, without spin–orbit coupling. The plasma frequency is Drude's, unscreened. All electrons are taken to have one mean free path λ, which isn't calculated. Correlations that make electrons heavier are left out.", "These are the figures of the magnetic order that is given, and can change much with that order.", "The remaining notes are on the crystal's structure and ground state.", "r²SCAN puts the magnetic metals Cr, Fe and Co too low in energy beside many of their compounds, so one that has been made can seem unstable, most of all where that element is among its competing phases.", "r²SCAN can give a metal moments that are too large, or that the real one lacks, and can choose the wrong order."], "caution": "The crystal's structure or ground state is in some doubt; see the notes after the results.", "values": {"plasma_frequency_eV": 3.16, "rms_fermi_velocity_1e5_m_per_s": 3.67, "resistivity_times_mean_free_path_1e-16_ohm_m2": 19.2}, "structure": {"cell": {"a": 4.188, "c": 2.751}, "sites": [["Fe", "1a", 0, 0, 0], ["Co", "1c", 0.5, 0.5, 0], ["Ga", "2e", 0, 0.5, 0.5]], "relaxed_in": "r²SCAN", "starting_structure": "a calculated one from the Open Quantum Materials Database"}, "ground_state": {"method": "r²SCAN", "program": "dft", "energy_above_hull_meV_per_atom": 128, "magnetic_order": "antiferromagnetic"}, "notes_on_the_results": {"notes": ["On their own k-mesh, these sums have 0.34 states per eV and atom at the Fermi level.", "The resistivity times λ is 19.8 × 10⁻¹⁶ Ω m² in the ab plane and 18.0 along c, with a harmonic mean of 19.2.", "The remaining notes are on the crystal's structure and ground state.", "Another structure of this formula, one from the Materials Project in space group P4/mmm too but with its atoms arranged differently, lies 35 meV per atom below the crystal."]}, "run_times": {"this_property": ["r²SCAN single point with band energies, 3 runs (8 atoms, 2,048 k-points, spin-polarised): from 18 s (bands at 210 k-points) to 33 s (bands at 320 k-points) on 16 vCPUs (AMD EPYC), summing to 79 s.", "BoltzTraP2, band interpolation and Boltzmann transport, 2 runs (8 atoms, 10 bands): 5 s (147 irreducible k-points) and 5 s (210 irreducible k-points) on 4 vCPUs (AMD EPYC).", "Together these used 22 vCPU-minutes."]}}